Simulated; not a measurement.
{"formula": "TaNb3Ga2B2", "space_group": "P3m1", "property": "Bader charges", "method": {"name": "r²SCAN, with Bader's analysis of the density", "program": "our DFT code", "known_error": "In our tests on over 100 crystals, our DFT code's and VASP's mean charges of an element differed by 0.01 e in the median, and by about 0.3 e at most, in perchlorates, where our DFT code's match a calculation with all the electrons."}, "notes": ["Sites are numbered by element in the order of the structure's list, and are given only where an element's atoms differ by 0.05 e or more.", "A Bader charge is not an oxidation state: in a salt it's usually smaller, and in an alloy it also counts how the atoms share the space.", "Our own script averages the atoms' charges, and gives any maximum of the density on a bond between two like atoms of a non-metal or metalloid to those atoms.", "Electrons between the atoms, as in an electride, count as an atom's unless the density has a maximum there.", "The values leave out spin–orbit coupling."], "values": {"mean_charges_e": {"Ta": 1.24, "Nb": 1.17, "Ga": -0.7, "B": -1.68}, "charges_of_unlike_sites_e": {"B1": -1.63, "B2": -1.72}, "mean_basin_volumes_Å3": {"Ta": 14.4, "Nb": 14.2, "Ga": 19.8, "B": 11.9}}, "structure": {"cell": {"a": 3.2, "c": 13.577}, "sites": [["Ta", "1a", 0, 0, 0], ["Nb", "1a", 0, 0, 0.3141], ["Nb", "1b", "1/3", "2/3", 0.5], ["Nb", "1b", "1/3", "2/3", 0.8155], ["Ga", "1a", 0, 0, 0.6578], ["Ga", "1b", "1/3", "2/3", 0.1571], ["B", "1c", "2/3", "1/3", 0.4071], ["B", "1c", "2/3", "1/3", 0.908]], "relaxed_in": "r²SCAN", "starting_structure": "a calculated one from the Open Quantum Materials Database"}, "ground_state": {"method": "r²SCAN", "program": "our DFT code", "energy_above_hull_meV_per_atom": 116, "magnetic_order": "none"}, "run_times": {"this_property": ["Our DFT code, r²SCAN single point with Bader charges (8 atoms, 900 k-points): 47 s on 4 vCPUs (Intel Xeon)."]}}